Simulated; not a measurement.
{"formula": "CoAsS", "space_group": "P2_13", "property": "electric field gradients and quadrupole couplings", "method": {"name": "r²SCAN", "program": "dft", "known_error": "In our tests on 74 crystals, 83 quadrupole couplings of various elements lay typically 10% from the measured ones, and within 25% four times in five, though small ones can be far off."}, "notes": ["The gradients are for atoms at rest. Vzz is the tensor's principal value of largest size. A coupling is the size of eQVzz/h, for the isotope's tabulated quadrupole moment Q (Stone, IAEA, INDC(NDS)-0833, 2021).", "The remaining notes are on the crystal's structure and ground state.", "A real form can lie above another if it is made at high pressure or temperature. DFT can also misrank two forms, as r²SCAN puts rutile above anatase, and hcp Co above bcc.", "The gap in r²SCAN is typically 20 to 30% too narrow, by our tests."], "caution": "The crystal's structure or ground state is in some doubt; see the notes after the results.", "structure": {"cell": {"a": 5.561}, "sites": [["Co", "4a", 0.0065, 0.0065, 0.0065], ["As", "4a", 0.3798, 0.3798, 0.3798], ["S", "4a", 0.6176, 0.6176, 0.6176]], "relaxed_in": "r²SCAN", "starting_structure": "a calculated one from the Materials Project"}, "values": {"sites": {"Co": {"Vzz_1e21_V_per_m2": -3.15, "asymmetry": 0.0, "isotope": "59Co", "quadrupole_coupling_size_MHz": 32.0, "highest_NQR_line_MHz": 6.86}, "As": {"Vzz_1e21_V_per_m2": 25.7, "asymmetry": 0.0, "Vzz_axis": "along ⟨111⟩ (towards a neighbouring S)", "isotope": "75As", "quadrupole_coupling_size_MHz": 193, "highest_NQR_line_MHz": 96.6}, "S": {"Vzz_1e21_V_per_m2": 6.61, "asymmetry": 0.0, "isotope": "33S", "quadrupole_coupling_size_MHz": 11.1, "highest_NQR_line_MHz": 5.55}}}, "ground_state": {"method": "r²SCAN", "program": "dft", "energy_above_hull_meV_per_atom": 12, "magnetic_order": "none"}, "notes_on_the_results": {"notes": ["Among the atoms of As, Vzz lies along 4 different directions.", "By Löwdin's projections, As's p orbital along the axis of Vzz holds 0.85 electrons, and the two across it 1.24 each on average. These counts move charge from anions to cations, so they compare only between sites with like neighbours, and to about 0.03 electron. In our tests such counts followed large changes of a gradient, but not always those of about 10%.", "The remaining notes are on the crystal's structure and ground state.", "The crystal lies 12 meV per atom above another structure of this formula, one from the Materials Project in space group Pmn2_1."]}, "run_times": {"this_property": ["r²SCAN single point with electric field gradients (12 atoms, 250 k-points): 14 s on 4 vCPUs (AMD EPYC).", "r²SCAN single point (12 atoms, 250 k-points): 16 s on 4 vCPUs (AMD EPYC).", "Together these used 2.0 vCPU-minutes."]}}